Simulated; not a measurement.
{"formula": "YZrIn2", "space_group": "Cmmm", "property": "electric field gradients and quadrupole couplings", "method": {"name": "r²SCAN", "program": "dft", "known_error": "In our tests on 74 crystals, none a known magnet or with a U, 83 quadrupole couplings lay typically 10% from the measured ones, but small ones can be far off, and in four salts with nearly degenerate d orbitals Fe's Mössbauer splittings were mostly 1.6 to 3 times too large."}, "notes": ["The gradients are for atoms at rest. Vzz is the tensor's principal value of largest size. A coupling is the size of eQVzz/h, for the isotope's tabulated quadrupole moment Q (Stone, IAEA, INDC(NDS)-0833, 2021).", "Spin–orbit coupling is left out, which can move the gradients at and beside In. In our tests it moved some heavy elements' by next to nothing, and Bi's in Bi₂Se₃ by over half.", "The gradients are those of the magnetic state, whose order, uneven filling of the orbitals or slight distortion can give a site a gradient or an asymmetry that the structure's symmetry forbids. Where it makes a site's atoms differ, the largest is given. An NQR line leaves out the hyperfine field of that order, which would split it.", "The remaining notes are on the crystal's structure and ground state.", "r²SCAN can give a metal moments that are too large, or that the real one lacks, and can choose the wrong order."], "caution": "Some of these results are doubtful; see the notes after them.", "structure": {"cell": {"a": 6.574, "b": 8.938, "c": 3.264}, "sites": [["Y", "2a", 0, 0, 0], ["Zr", "2b", 0.5, 0, 0], ["In", "4f", 0.25, 0.25, 0.5]], "relaxed_in": "r²SCAN", "starting_structure": "a calculated one from the Alexandria database"}, "values": {"sites": {"Y": {"Vzz_1e21_V_per_m2": -3.57, "asymmetry": 0.63}, "Zr": {"Vzz_1e21_V_per_m2": -4.71, "asymmetry": 0.55, "isotope": "91Zr", "quadrupole_coupling_size_MHz": 20.0, "highest_NQR_line_MHz": 5.71}, "In": {"Vzz_1e21_V_per_m2": -14.8, "asymmetry": 0.04, "Vzz_axis": "along b", "isotope": "115In", "quadrupole_coupling_size_MHz": 276, "highest_NQR_line_MHz": 46.0}}}, "ground_state": {"method": "r²SCAN", "program": "dft", "energy_above_hull_meV_per_atom": 64, "magnetic_order": "antiferromagnetic", "kind_of_order_is_decided_in_this_method": false}, "notes_on_the_results": {"notes": ["Among the atoms of In, Vzz lies along 2 different directions.", "By Löwdin's projections, In's p orbital along the axis of Vzz holds 0.95 electrons, and the two across it 0.71 each on average. These counts move charge from anions to cations, so they compare only between sites with like neighbours, and to about 0.03 electron. In our tests such counts followed large changes of a gradient, but not always those of about 10%.", "At Y and Zr, a coarser mesh of k-points may change the gradient by up to a quarter, or by 0.04 × 10²¹ V/m² where it is small.", "The remaining notes are on the crystal's structure and ground state.", "The magnetic order is undecided, since the lowest states are too close to rank with confidence."]}, "run_times": {"this_property": ["r²SCAN single point with electric field gradients, 2 runs (8 atoms, spin-polarised): 49 s (980 k-points) and 67 s (2,128 k-points) on 16 vCPUs (Intel Xeon).", "r²SCAN single point (8 atoms, 1,100 k-points, spin-polarised): 56 s on 16 vCPUs (Intel Xeon).", "Together these used 46 vCPU-minutes."]}}